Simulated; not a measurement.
{"material": "Cd(0001) on Al-ended Ti₂AlC(0001) (211 MAX structure)", "family": "metal films on conducting carbides and nitrides", "design": {"metal": "Cd(0001)", "substrate": "Ti2AlC(0001):Al"}, "interface": "Cd(0001) on Al-ended Ti₂AlC(0001) (211 MAX structure)", "metal_structure": "hcp", "model": "A clean film on a clean face, at 0 K. It is strained to a common cell with at least six of its atoms to a layer, and never to a smaller one or a multiple of that, even where the two lattices match, so it usually meets the face at many different sites. The work of adhesion is the work to part them, or twice the metal's surface energy if that is less. The contact angle follows from it by the Young–Dupré equation.", "method": "r²SCAN+rVV10 with PAW at 450 eV, in the DFT code. The learned potential PET-MAD searched for the face's reconstruction and the film's placing, and DFT relaxed the lowest that it found, with the ceramic's lower half held and the film's outer layers rigid. There is no dipole correction. Each material's crystal and surface energy, and an insulator's band edges, were calculated once beforehand, and aren't among this design's timed runs.", "check_against_measurements": {"summary": "The work of adhesion was compared with published wetting, mostly read at second hand (Samsonov 1980, Xiao 1996, Nicholas 1998, Frage 2002, and others). Nearly all is of liquid drops, whose works were divided by 0.78, the median ratio of the liquids' measured tensions to the calculated surface energies. Only six pairs on these crystals were scored, too few for a verdict. Changes between Ag, Cu, Co and Ni on TiN were 0.89 J/m² off, against 1.68 for predicting none. The one change of substrate was 2.7 J/m² off, against a single doubtful angle for Co on ZrN, so the least change is supported only for a change of metal. On TiN and TiC, Ag, Cu, Co and Sn came out 0.5 to 1.2 J/m² too high. Pairs that reacted in the laboratory or were disputed were left out, though some are allowed here, such as Co on TiC. The angle was not scored, and the height is unchecked. Those six are all on the rock salt structure. Two that were found later, Cu on Mo₂C and Ag on Ti₂SnC, were missed by 0.1 and 0.2 J/m². The second was calculated to wet fully, so its value is just twice silver's surface energy. The other structures are unchecked, as are films of Sb, Bi and compounds.", "properties": {"work of adhesion": {"bar": "missed, with an error in a change of 1.30 J/m² where at most 0.45 was allowed, on 4 independent changes where 8 were needed", "least_change_taken_as_resolved": "1.5 J/m²"}}}, "known_limit": "The work to part is the strained film's, while the metal's surface energy is the unstrained one. The contact angle, the cap on the work of adhesion and any interface energy therefore mix the two, and may be biased where the strain changes the film's area by over 5%, as it does in this cell. The size of that bias wasn't calculated.", "warnings": ["This face's ending names its highest atoms, or an ionic crystal's highest cation, which needn't make up its whole outer plane."], "work_of_adhesion_J_per_m2": 0.92, "work_to_part_J_per_m2": 1.39, "work_to_part_before_sides_relax_J_per_m2": 1.44, "work_to_part_by_PET_MAD_J_per_m2": 1.21, "given_back_as_sides_relax_J_per_m2": {"film": 0.04, "ceramic": 0.01}, "contact_angle_degrees": 0, "metal_surface_energy_J_per_m2": 0.46, "ceramic_surface_energy_mean_of_both_faces_J_per_m2": 2.33, "first_layer_above_highest_ceramic_atom_angstrom": 2.48, "first_layer_to_nearest_ceramic_atom": {"Cd–Al": {"least_angstrom": 2.72, "mean_angstrom": 2.79, "film_atoms": 7, "film_atoms_near_the_least": 7, "near_means_within_angstrom": 0.35}, "Cd–Ti": {"least_angstrom": 4.52, "mean_angstrom": 4.84, "film_atoms": 7, "film_atoms_near_the_least": 3, "near_means_within_angstrom": 0.35}, "Cd–C": {"least_angstrom": 5.89, "mean_angstrom": 5.99, "film_atoms": 7, "film_atoms_near_the_least": 7, "near_means_within_angstrom": 0.35}}, "in_the_top_angstrom_of_a_cell_of_the_bare_face": "1 Al", "area_angstrom2": 56.4, "film_principal_strains": [0.0271, 0.0271], "angle_as_laid_between_film_shortest_in_plane_bond_and_face_shortest_repeat_degrees": 21.8, "k_mesh": [4, 4, 1], "crystals": ["Ti₂AlC is indexed in P63/mmc, with a = 3.049 Å, c = 13.687 Å, as DFT relaxed it. It started from the Materials Project's entry mp-12990, which PET-MAD relaxed first."], "structure_relaxed_by_PET_MAD": {"cell_angstrom": [[-1.525, 7.923, 0.0], [-7.624, 2.641, 0.0], [0.0, 0.0, 32.908]], "elements": ["Al", "Al", "Al", "Al", "Al", "Al", "Al", "Ti", "Ti", "Ti", "Ti", "Ti", "Ti", "Ti", "C", "C", "C", "C", "C", "C", "C", "Ti", "Ti", "Ti", "Ti", "Ti", "Ti", "Ti", "Al", "Al", "Al", "Al", "Al", "Al", "Al", "Ti", "Ti", "Ti", "Ti", "Ti", "Ti", "Ti", "C", "C", "C", "C", "C", "C", "C", "Ti", "Ti", "Ti", "Ti", "Ti", "Ti", "Ti", "Cd", "Cd", "Cd", "Cd", "Cd", "Cd", "Cd", "Cd", "Cd", "Cd", "Cd", "Cd", "Cd", "Cd", "Cd", "Cd", "Cd", "Cd", "Cd", "Cd", "Cd", "Cd", "Cd", "Cd", "Cd", "Cd", "Cd", "Cd"], "positions_angstrom": [[-3.081, 3.542, 16.873], [-7.612, 6.18, 16.851], [-1.497, 0.909, 16.868], [-6.137, 3.514, 16.854], [-1.523, 6.168, 16.886], [-6.084, 8.764, 16.872], [-4.556, 6.136, 16.855], [-1.531, 4.403, 14.646], [-6.095, 7.039, 14.641], [-7.627, 4.407, 14.639], [-4.583, 4.396, 14.642], [-7.625, 9.678, 14.647], [-3.052, 1.761, 14.65], [-3.05, 7.044, 14.645], [-7.625, 7.92, 13.485], [-4.574, 7.922, 13.483], [-6.101, 5.28, 13.48], [-3.053, 5.281, 13.485], [-4.577, 2.637, 13.483], [-1.528, 2.642, 13.483], [-0.001, -0.001, 13.484], [-3.053, 3.519, 12.333], [-7.627, 6.161, 12.331], [-1.527, 0.879, 12.332], [-6.101, 3.518, 12.331], [-1.527, 6.16, 12.333], [-6.101, 8.801, 12.333], [-4.576, 6.161, 12.331], [-1.525, 4.401, 10.059], [-6.099, 7.042, 10.059], [-7.624, 4.401, 10.059], [-4.574, 4.401, 10.059], [-7.624, 9.683, 10.059], [-3.049, 1.761, 10.059], [-3.049, 7.042, 10.059], [-3.05, 3.52, 7.792], [-7.624, 6.161, 7.792], [-1.525, 0.88, 7.792], [-6.1, 3.52, 7.792], [-1.525, 6.161, 7.792], [-6.1, 8.802, 7.792], [-4.575, 6.161, 7.792], [-7.624, 7.922, 6.618], [-4.575, 7.922, 6.618], [-6.099, 5.281, 6.618], [-3.05, 5.281, 6.618], [-4.575, 2.641, 6.618], [-1.525, 2.641, 6.618], [-1.525, 7.922, 6.618], [-1.525, 4.401, 5.5], [-6.099, 7.042, 5.5], [-7.624, 4.401, 5.5], [-4.575, 4.401, 5.5], [-7.624, 9.683, 5.5], [-3.05, 1.761, 5.5], [-3.05, 7.042, 5.5], [-6.875, 11.712, 19.448], [-7.817, 5.541, 19.489], [-7.412, 8.643, 19.337], [-10.202, 7.509, 19.323], [-9.757, 10.502, 19.334], [-5.064, 6.798, 19.451], [-12.176, 12.398, 19.25], [-4.314, 5.124, 21.994], [-6.742, 7.019, 22.012], [-6.28, 10.022, 21.952], [-9.126, 8.889, 21.913], [-8.691, 11.888, 22.012], [-11.527, 10.787, 21.95], [-9.571, 5.861, 21.96], [-6.947, 11.661, 24.623], [-7.818, 5.624, 24.623], [-7.382, 8.642, 24.623], [-10.214, 7.511, 24.623], [-9.778, 10.529, 24.623], [-4.986, 6.756, 24.623], [-12.174, 12.415, 24.623], [-4.333, 5.121, 27.408], [-6.729, 7.008, 27.408], [-6.293, 10.026, 27.408], [-9.125, 8.894, 27.408], [-8.689, 11.912, 27.408], [-11.521, 10.78, 27.408], [-9.561, 5.876, 27.408]]}, "structure_relaxed_by_DFT": {"cell_angstrom": [[-1.525, 7.923, 0.0], [-7.624, 2.641, 0.0], [0.0, 0.0, 32.908]], "elements": ["Al", "Al", "Al", "Al", "Al", "Al", "Al", "Ti", "Ti", "Ti", "Ti", "Ti", "Ti", "Ti", "C", "C", "C", "C", "C", "C", "C", "Ti", "Ti", "Ti", "Ti", "Ti", "Ti", "Ti", "Al", "Al", "Al", "Al", "Al", "Al", "Al", "Ti", "Ti", "Ti", "Ti", "Ti", "Ti", "Ti", "C", "C", "C", "C", "C", "C", "C", "Ti", "Ti", "Ti", "Ti", "Ti", "Ti", "Ti", "Cd", "Cd", "Cd", "Cd", "Cd", "Cd", "Cd", "Cd", "Cd", "Cd", "Cd", "Cd", "Cd", "Cd", "Cd", "Cd", "Cd", "Cd", "Cd", "Cd", "Cd", "Cd", "Cd", "Cd", "Cd", "Cd", "Cd", "Cd"], "positions_angstrom": [[-3.092, 3.587, 16.864], [-7.606, 6.183, 16.837], [-1.455, 0.891, 16.857], [-6.153, 3.518, 16.843], [-1.531, 6.17, 16.892], [-6.097, 8.719, 16.865], [-4.556, 6.128, 16.843], [-1.529, 4.399, 14.64], [-6.096, 7.032, 14.631], [-7.623, 4.404, 14.629], [-4.585, 4.396, 14.633], [-7.624, 9.675, 14.643], [-3.05, 1.758, 14.654], [-3.049, 7.041, 14.64], [-7.626, 7.919, 13.491], [-4.573, 7.922, 13.492], [-6.101, 5.278, 13.479], [-3.053, 5.28, 13.491], [-4.576, 2.634, 13.494], [-1.53, 2.64, 13.492], [-0.0, -0.004, 13.49], [-3.052, 3.518, 12.345], [-7.628, 6.161, 12.339], [-1.527, 0.88, 12.344], [-6.1, 3.516, 12.34], [-1.526, 6.16, 12.343], [-6.099, 8.801, 12.345], [-4.574, 6.162, 12.34], [-1.525, 4.401, 10.059], [-6.099, 7.042, 10.059], [-7.624, 4.401, 10.059], [-4.574, 4.401, 10.059], [-7.624, 9.683, 10.059], [-3.049, 1.761, 10.059], [-3.049, 7.042, 10.059], [-3.05, 3.52, 7.792], [-7.624, 6.161, 7.792], [-1.525, 0.88, 7.792], [-6.1, 3.52, 7.792], [-1.525, 6.161, 7.792], [-6.1, 8.802, 7.792], [-4.575, 6.161, 7.792], [-7.624, 7.922, 6.618], [-4.575, 7.922, 6.618], [-6.099, 5.281, 6.618], [-3.05, 5.281, 6.618], [-4.575, 2.641, 6.618], [-1.525, 2.641, 6.618], [-1.525, 7.922, 6.618], [-1.525, 4.401, 5.5], [-6.099, 7.042, 5.5], [-7.624, 4.401, 5.5], [-4.575, 4.401, 5.5], [-7.624, 9.683, 5.5], [-3.05, 1.761, 5.5], [-3.05, 7.042, 5.5], [-6.86, 11.725, 19.426], [-7.81, 5.562, 19.477], [-7.4, 8.659, 19.354], [-10.192, 7.52, 19.345], [-9.736, 10.525, 19.355], [-5.061, 6.806, 19.437], [-12.162, 12.398, 19.176], [-4.333, 5.13, 21.959], [-6.74, 7.011, 21.972], [-6.288, 10.024, 21.896], [-9.13, 8.89, 21.917], [-8.688, 11.904, 21.966], [-11.523, 10.797, 21.9], [-9.582, 5.869, 21.91], [-6.948, 11.659, 24.522], [-7.819, 5.622, 24.522], [-7.383, 8.641, 24.522], [-10.215, 7.509, 24.522], [-9.779, 10.527, 24.522], [-4.987, 6.754, 24.522], [-12.175, 12.413, 24.522], [-4.334, 5.119, 27.307], [-6.73, 7.006, 27.307], [-6.294, 10.024, 27.307], [-9.126, 8.892, 27.307], [-8.69, 11.91, 27.307], [-11.522, 10.778, 27.307], [-9.562, 5.874, 27.307]]}, "work_of_adhesion_is_capped": "The calculated work to part is larger than the metal's own work of cohesion, so the work of adhesion is the latter. The work to part is the interface's, and a margin of under about 0.1 J/m² doesn't settle which would break first.", "run_times": ["search of a film's placings with PET-MAD (84 atoms): 40 s on 16 vCPUs (AMD EPYC).", "r²SCAN+rVV10 relaxation of a slab, 5 runs (28 to 84 atoms): 26 to 248 s each on 16 vCPUs (AMD EPYC, Intel Xeon)."]}